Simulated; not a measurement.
{"material": "amorphous Hf₅₆Si₃₂Ta₁₂ oxide", "family": "amorphous high-κ oxides", "design": {"base": "Hf", "second": "Si", "second_percent": 32, "third": "Ta", "third_percent": 12, "fourth": null, "fourth_percent": 0, "nitrogen": 0}, "nominal_atomic_percent": {"Hf": 18.3, "O": 67.32, "Si": 10.46, "Ta": 3.92}, "method": "One cell of this glass, which learned potentials quenched from the melt and DFT then relaxed. One cell's values scatter about the glass's. Springs kept the hot anions from pairing. So fast a quench leaves more disorder than a real glass has, and the composition may really crystallise or unmix. VASP then calculated the cells in r²SCAN+rVV10 at one k-point, without spin. A cell counts as relaxed if no force is over 0.15 eV/Å. A learned potential proposes how the ions follow a strain or a field, and directions in which it slides are pinned. That can leave one cell's modulus a fifth too high. The moduli are Voigt's averages, an upper bound. Neighbours are counted within 1.32 times the cation's usual distance to its three nearest anions, and their means are over the cations. The mean bond length averages each kind of bond's median. The formation energy is from the elements' crystals and molecules, whose runs had their own cutoff and k-meshes, with no correction. The electrons' responses are plain r²SCAN's. The spectrum is of independent electrons on a finer mesh, with the empty bands raised by HSE06's shift. Tauc's line is fitted where α is 30,000 to 200,000 per cm, and no gap is given where it ends well below the cells' lowest transitions. The index is at 633 nm, from ε∞ in a finite field, with that spectrum's dispersion.", "check_against_measurements": {"summary": "Against measurements on dense films and bulk glasses of oxides and oxynitrides, this method's mean error, and its root-mean-square error in a change, were: density 1% low and 5% (45 cases); Young's modulus 18% low and 21% (29 cases); index 1% high and 3% (34 cases); dielectric constant κ 3% low and 37% (76 cases); Tauc gap 13% low and 23% (31 cases, and 1 with no value). Over amorphous materials of all sorts, they were 1% high and 2% for 50 bond lengths, and 1% high and 13% for 53 coordination numbers. No formation energy or thermal conductivity was compared.", "properties": {"density": {"bar": "met", "least_change_taken_as_resolved": "12%"}, "Young's modulus": {"bar": "missed, with an error in a change of 21% (23% among films), against a bar of 11% and 64% for predicting no change", "least_change_taken_as_resolved": "26%"}, "refractive index": {"bar": "missed, with an error in a change of 4.1% among films, against a bar of 3.5% and 19% for predicting no change", "least_change_taken_as_resolved": "7%"}, "dielectric constant κ": {"bar": "missed, with an error in a change of 37% (45% among films), against a bar of 15% and 90% for predicting no change", "least_change_taken_as_resolved": "57%"}, "Tauc gap": {"bar": "missed, with an error in a change of 23%, against a bar of 9% and 39% for predicting no change", "least_change_taken_as_resolved": "26%"}, "mean bond length": {"bar": "missed, with an error in a change of 2.7% among films, against a bar of 2% and 22% for predicting no change", "least_change_taken_as_resolved": "4%"}, "mean coordination number": {"bar": "missed, with an error in a change of 13% (15% among films), against a bar of 10% and 69% for predicting no change", "least_change_taken_as_resolved": "17%"}}}, "atoms_in_the_cell": {"Hf": 18, "O": 66, "Si": 10, "Ta": 4}, "density_g_per_cm3": 6.389, "youngs_modulus_gpa": 85.776, "mean_coordination": 5.188, "mean_bond_length_angstrom": 1.959, "formation_energy_ev_per_atom": -3.331, "static_dielectric_constant": 11.393, "refractive_index": 1.85, "tauc_gap_ev": 5.231, "bulk_modulus_gpa": 46.928, "shear_modulus_gpa": 35.878, "electronic_dielectric_constant": 3.333, "hse06_gap_between_levels_at_gamma_ev": 4.571, "failures": [], "structure_from_the_learned_potential": {"cubic_cell_side_angstrom": 11.112, "positions_angstrom": {"Hf": [[10.214, 7.031, 5.132], [3.43, 8.07, 5.304], [1.542, 2.895, 0.466], [5.649, 10.495, 1.638], [10.389, 6.1, 8.482], [0.003, 3.016, 7.724], [0.858, 10.146, 6.163], [10.337, 10.733, 9.086], [1.425, 4.561, 5.09], [7.307, 6.749, 3.854], [6.717, 9.781, 5.116], [5.026, 7.585, 8.992], [8.732, 9.406, 2.542], [2.006, 6.088, 2.4], [5.67, 1.588, 5.047], [8.908, 3.759, 4.864], [10.594, 1.866, 2.909], [4.749, 4.326, 10.365]], "O": [[4.857, 9.393, 5.431], [1.277, 4.553, 1.197], [9.999, 1.583, 8.882], [11.019, 0.566, 4.595], [0.641, 6.236, 4.278], [0.344, 6.918, 1.561], [8.78, 1.897, 3.898], [8.909, 4.525, 0.057], [3.828, 0.091, 2.366], [10.064, 11.073, 2.125], [10.076, 10.91, 6.972], [10.826, 3.549, 4.072], [8.7, 10.262, 4.395], [7.968, 2.015, 10.582], [4.038, 5.455, 8.732], [6.751, 0.529, 8.844], [4.231, 1.451, 6.417], [9.718, 4.179, 8.798], [2.476, 1.473, 4.599], [2.655, 5.834, 6.172], [10.236, 6.947, 10.225], [4.901, 3.161, 4.137], [5.678, 0.761, 0.181], [2.23, 9.907, 4.635], [0.201, 11.015, 10.82], [0.617, 3.094, 9.754], [5.963, 9.241, 9.518], [6.249, 6.547, 1.995], [7.414, 9.417, 7.368], [6.933, 3.372, 5.435], [2.512, 4.532, 3.556], [1.324, 10.008, 1.978], [1.383, 1.585, 2.176], [3.372, 3.176, 11.006], [3.644, 6.201, 1.176], [8.654, 6.956, 1.13], [3.137, 8.317, 9.203], [6.187, 4.225, 0.658], [4.899, 8.697, 1.161], [10.993, 4.877, 6.75], [3.101, 7.401, 3.552], [2.147, 8.626, 6.778], [7.299, 0.603, 5.947], [6.0, 0.14, 3.704], [7.546, 10.209, 1.289], [1.086, 6.817, 8.373], [9.221, 7.605, 3.533], [8.635, 5.678, 5.215], [9.322, 7.323, 7.283], [4.812, 4.387, 6.518], [5.707, 2.849, 9.505], [6.861, 8.722, 3.353], [7.324, 7.805, 5.648], [5.462, 6.558, 10.672], [10.152, 8.965, 0.926], [1.866, 3.099, 6.595], [4.56, 7.148, 6.948], [10.77, 8.818, 5.459], [8.643, 9.919, 9.534], [10.411, 2.493, 0.934], [6.888, 6.941, 8.262], [1.658, 0.711, 7.098], [5.74, 5.764, 4.542], [9.624, 2.472, 6.336], [0.65, 9.452, 8.431], [8.053, 4.738, 2.942]], "Si": [[10.204, 7.293, 0.68], [1.795, 8.257, 8.344], [4.977, 7.096, 1.072], [5.566, 4.288, 5.082], [3.959, 5.619, 7.104], [2.639, 1.657, 6.21], [7.731, 7.763, 7.221], [6.444, 1.541, 10.102], [7.16, 10.089, 8.893], [0.007, 10.304, 1.126]], "Ta": [[2.268, 0.11, 3.206], [9.593, 2.921, 10.388], [9.228, 0.655, 5.495], [7.622, 5.241, 1.211]]}}, "structure_relaxed_by_dft": {"cubic_cell_side_angstrom": 11.108, "positions_angstrom": {"Hf": [[10.226, 7.017, 5.127], [3.423, 8.071, 5.291], [1.535, 2.868, 0.473], [5.655, 10.492, 1.646], [10.378, 6.102, 8.46], [0.014, 3.006, 7.724], [0.859, 10.142, 6.184], [10.327, 10.735, 9.077], [1.421, 4.555, 5.069], [7.311, 6.755, 3.846], [6.721, 9.781, 5.11], [5.023, 7.571, 8.994], [8.73, 9.4, 2.534], [2.012, 6.08, 2.391], [5.669, 1.582, 5.052], [8.92, 3.767, 4.89], [10.585, 1.87, 2.905], [4.733, 4.338, 10.388]], "O": [[4.86, 9.39, 5.419], [1.274, 4.522, 1.228], [10.002, 1.586, 8.875], [11.013, 0.559, 4.591], [0.657, 6.235, 4.239], [0.353, 6.905, 1.519], [8.783, 1.911, 3.909], [8.915, 4.536, 0.051], [3.823, 0.068, 2.381], [10.067, 11.067, 2.134], [10.069, 10.893, 6.979], [10.835, 3.545, 4.079], [8.7, 10.26, 4.386], [7.96, 2.031, 10.574], [4.031, 5.454, 8.731], [6.735, 0.534, 8.844], [4.218, 1.457, 6.427], [9.727, 4.18, 8.783], [2.454, 1.469, 4.61], [2.65, 5.855, 6.153], [10.2, 6.956, 10.202], [4.911, 3.151, 4.131], [5.679, 0.772, 0.196], [2.234, 9.89, 4.653], [0.199, 11.02, 10.818], [0.617, 3.092, 9.749], [5.948, 9.234, 9.507], [6.248, 6.534, 2.0], [7.405, 9.418, 7.36], [6.938, 3.377, 5.434], [2.543, 4.532, 3.556], [1.318, 9.99, 1.985], [1.38, 1.577, 2.183], [3.362, 3.167, 11.003], [3.652, 6.173, 1.158], [8.645, 6.955, 1.147], [3.137, 8.301, 9.226], [6.181, 4.199, 0.681], [4.905, 8.688, 1.157], [10.965, 4.89, 6.71], [3.12, 7.401, 3.529], [2.17, 8.641, 6.795], [7.294, 0.602, 5.946], [6.016, 0.15, 3.69], [7.549, 10.216, 1.274], [1.081, 6.815, 8.362], [9.229, 7.613, 3.541], [8.635, 5.688, 5.208], [9.314, 7.328, 7.265], [4.798, 4.394, 6.509], [5.696, 2.869, 9.51], [6.865, 8.724, 3.34], [7.319, 7.807, 5.633], [5.486, 6.542, 10.671], [10.15, 8.957, 0.921], [1.872, 3.127, 6.593], [4.556, 7.16, 6.955], [10.786, 8.803, 5.482], [8.635, 9.916, 9.533], [10.406, 2.485, 0.934], [6.884, 6.932, 8.251], [1.601, 0.756, 7.106], [5.752, 5.764, 4.545], [9.634, 2.46, 6.347], [0.658, 9.455, 8.44], [8.075, 4.717, 2.952]], "Si": [[10.189, 7.286, 0.667], [1.802, 8.256, 8.354], [4.982, 7.086, 1.073], [5.564, 4.286, 5.08], [3.946, 5.628, 7.101], [2.625, 1.673, 6.219], [7.723, 7.763, 7.207], [6.433, 1.553, 10.101], [7.148, 10.089, 8.892], [0.004, 10.296, 1.124]], "Ta": [[2.256, 0.092, 3.215], [9.591, 2.93, 10.377], [9.231, 0.654, 5.491], [7.616, 5.223, 1.225]]}}, "run_times": ["melt and quench on the learned potential PET-MAD-S 1.6 (with VASP's single points, to correct its pressure), 6 runs (98 to 104 atoms): 3,884 to 8,571 s each on 4 vCPUs (AMD EPYC, Intel Xeon).", "r²SCAN+rVV10 relaxation in VASP, 6 runs (98 to 104 atoms): 307 to 2,239 s each on 16 vCPUs (AMD EPYC, Intel Xeon).", "r²SCAN response to a field in VASP, 4 runs (98 to 101 atoms): 1,579 to 2,528 s each on 16 vCPUs (AMD EPYC).", "r²SCAN+rVV10 force constants in VASP, 4 runs (98 to 101 atoms): 496 to 871 s each on 16 vCPUs (AMD EPYC).", "r²SCAN+rVV10 elastic constants in VASP, 6 runs (98 to 104 atoms): 461 to 1,618 s each on 16 vCPUs (AMD EPYC, Intel Xeon).", "HSE06 levels in VASP, 4 runs (98 to 101 atoms): 136 to 263 s each on 16 vCPUs (AMD EPYC).", "r²SCAN optical spectrum in VASP, 4 runs (98 to 101 atoms): 369 to 816 s each on 16 vCPUs (AMD EPYC, Intel Xeon).", "r²SCAN response to a field in VASP (again, by damped steps, as the Born charges had missed their sum rule) (98 atoms): 3,260 s on 16 vCPUs (AMD EPYC)."]}